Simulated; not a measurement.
{"formula": "V2O3", "space_group": "R-3c", "property": "sound speeds, the Debye temperature, and rough estimates of the thermal conductivity", "method": {"name": "Christoffel's equation for sound, starting from the crystal as relaxed in vdW-DF3-opt2", "program": "VASP 6.6.1", "run_in": "vdW-DF3-opt2", "by_quantity": ["Debye temperature, longitudinal speed of sound, transverse speed of sound: vdW-DF3-opt2, from the elastic constants"], "in_general": "The elastic constants, from strained cells in the ground state's own method, give the speeds and the Debye temperature. Cahill's model gives the conductivity of a glass, and Slack's formula a rough one for the crystal, with no scattering calculated and the anharmonicity guessed from Poisson's ratio. In our test on 51 measured crystals, with r²SCAN's elastic constants, Slack's was typically off by a factor of 2.6, either way. The ground state's own program gives the stresses. Our own scripts fit the elastic constants to them, and apply the published formulas.", "caveats": ["The ground state's runs didn't search the filling of the open d or f shell, so a state of lower energy, perhaps with a gap, may have been missed."]}, "values": {"longitudinal_sound_speed_of_a_polycrystal_in_km/s": 8.75, "shear_sound_speed_of_a_polycrystal_in_km/s": 4.73, "Debye_mean_of_the_sound_speeds_in_km/s": 5.24, "highest_sound_speed_in_any_direction_in_km/s": 9.44, "lowest_sound_speed_in_any_direction_in_km/s": 4.18, "acoustic_impedance_of_a_polycrystal_in_MRayl": 45.7, "Debye_temperature_from_the_elastic_constants_in_K": 736, "least_lattice_thermal_conductivity_at_300_K_by_Cahill's_model_in_W/(m_K)": 1.57, "lattice_thermal_conductivity_at_300_K_by_Slack's_formula_in_W/(m_K)": null}, "structure": {"cell": {"a": 4.812, "c": 14.253}, "sites": [["V", "12c", 0, 0, 0.1598], ["O", "18e", 0.3252, 0, 0.25]], "relaxed_in": "vdW-DF3-opt2", "starting_structure": "a measured one from the Crystallography Open Database"}, "notes_on_the_results": {"notes": ["Sound, from the elastic constants by VASP's vdW-DF3-opt2: in a polycrystal 8.75 km/s lengthwise and 4.73 in shear, from a bulk modulus of 244 GPa, a shear modulus of 117 GPa and a density of 5.22 g/cm³. Its acoustic impedance is 45.7 MRayl.", "The three waves' speeds in km/s are 8.24, 5.58 and 4.28 along a; 8.88, 5.50 and 5.50 along c. Over all directions they range from 4.18 to 9.44.", "Debye temperature: 736 K, from a mean speed of 5.24 km/s, which is over the single crystal's directions and weights the slowest waves most.", "Cahill's model gives 1.57 W/(m K) at 300 K for the conductivity that its lattice would have as a glass, which is roughly the least that it could have.", "In vdW-DF3-opt2 it is a metal, whose electrons carry and scatter heat, so Slack's estimate is left out."]}, "run_times": {"this_calculation": ["The learned potential PET-OMat, finite-difference Hessian to precondition DFT's relaxation, 5 runs (10 atoms): 10 to 11 s each on 4 vCPUs (AMD EPYC), summing to 51 s.", "VASP, vdW-DF3-opt2 relaxation in a fixed cell for the elastic constants, 5 runs (10 atoms, 12×12×12 k-mesh, spin-polarised): from 5.8 min (1 step) to 85 min (4 steps) on 16 vCPUs, summing to 4.3 h.", "Together these used 69 vCPU-hours."]}}